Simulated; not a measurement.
{"formula": "Ta2MnRh", "space_group": "P4/mmm", "property": "orbital make-up of the electronic states", "method": {"name": "r²SCAN, with Löwdin's projections of the states", "program": "our DFT code", "known_error": "In our tests on 61 crystals, our DFT code and VASP agreed within 0.05 eV on a centre and 1 point on a share nine times in ten, but another choice of orbitals often changes a share by 10 to 60% of itself, and typically moves a centre by 0.1 eV, or by 0.3 for an early metal's d and 0.7 for a metal's p."}, "notes": ["Our DFT code projects the states on free atoms' orbitals, made orthogonal by Löwdin's method, and our own script averages over energy, so counts and shares are approximate.", "A shell's centre is the mean energy of the middle 80% of its filled states, over all its element's atoms, and its marks are the means around their 10% and 90% points. Its count includes its share of the bonds, so a formally empty shell has one too.", "Energies are from the Fermi level, and states are counted down to −12 eV, or −17 for Ta 5d. A shell may have gaps between its marks, so its centre is a mean and needn't be a level. Weight in a distant band can pull a mark far out, and the centre too.", "Densities of states are of both spins, and are converged to about 5%, except beside narrow peaks and in dips. Those at the Fermi level are averaged over about 0.1 eV, so beside a steep edge they take in its tail.", "The rest of the states lies in shells that aren't named, such as most elements' outer s, or in no orbital, as between the atoms. Most metals' empty p shells aren't projected on, so their neighbours' counts and shares take in part of that weight.", "These states are calculated without spin–orbit coupling, which would split Ta 5d.", "The remaining notes are on the crystal's structure and ground state.", "r²SCAN can give a metal moments that are too large, or that the real one lacks, and can choose the wrong order."], "values": {"filled_shells": {"Ta 5d": {"electrons_per_atom": 4.0, "centre_eV": -2.47, "lower_mark_eV": -4.9, "upper_mark_eV": -0.5}, "Mn 3d": {"electrons_per_atom": 5.6, "centre_eV": -2.68, "lower_mark_eV": -4.2, "upper_mark_eV": -1.0}, "Rh 4d": {"electrons_per_atom": 8.2, "centre_eV": -3.24, "lower_mark_eV": -5.0, "upper_mark_eV": -1.3}}, "states_at_the_fermi_level_per_eV_per_atom": 0.64, "mean_states_per_eV_per_atom_in_ranges_from_the_fermi_level": {"−1.5 to 0 eV": 0.95, "−0.3 to 0 eV": 0.71, "0 to 0.3 eV": 0.7, "0 to 1.5 eV": 0.86}, "shares_at_the_fermi_level_percent": {"Ta 5d": 55, "Rh 4d": 20, "Mn 3d": 11, "the rest": 14}, "states_at_the_fermi_level_per_eV_per_atom_of_its_element": {"Ta 5d": 0.71, "Mn 3d": 0.29, "Rh 4d": 0.5}}, "structure": {"cell": {"a": 2.878, "c": 7.613}, "sites": [["Ta", "2g", 0, 0, 0.2518], ["Mn", "1c", 0.5, 0.5, 0], ["Rh", "1d", 0.5, 0.5, 0.5]], "relaxed_in": "r²SCAN", "starting_structure": "a calculated one from the Alexandria database"}, "ground_state": {"method": "r²SCAN", "program": "our DFT code", "energy_above_hull_meV_per_atom": 129, "magnetic_order": "ferromagnetic"}, "notes_on_the_results": {"notes": ["Within 1.5 eV of the Fermi level the density of states, per eV and atom and averaged over about 0.1 eV, is highest (1.40) at −1.15 eV. Within 1.5 eV of the Fermi level it is lowest (0.64) at the Fermi level."]}, "run_times": {"this_property": ["Our DFT code, r²SCAN single point with density of states (4 atoms, 720 k-points, 4,761-point k-mesh for the density of states, spin-polarised): 45 s on 4 vCPUs (AMD EPYC)."]}}